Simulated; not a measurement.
{"formula": "Li2ZnSn", "space_group": "Fm-3m", "property": "band gap", "method": {"name": "HSE06, without phonons or spin–orbit coupling", "program": "dft", "known_error": "In our tests HSE06 closed several narrow gaps, of up to 0.3 eV, and an optical one of 0.75 eV. A zero can also be false where the real crystal has a lower symmetry."}, "notes": ["The remaining notes are on the crystal's structure and ground state.", "A real form can lie above another if it is made at high pressure or temperature. DFT can also misrank two forms, as r²SCAN puts rutile above anatase, and hcp Co above bcc."], "caution": "The crystal's structure or ground state is in some doubt; see the notes after the results.", "structure": {"cell": {"a": 6.444}, "sites": [["Li", "8c", 0.25, 0.25, 0.25], ["Zn", "4a", 0, 0, 0], ["Sn", "4b", 0.5, 0.5, 0.5]], "relaxed_in": "r²SCAN", "starting_structure": "a calculated one from the Materials Project"}, "values": {"band_gap_eV": 0.0, "band_gap_with_spin_orbit_eV": null}, "ground_state": {"method": "r²SCAN", "program": "dft", "energy_above_hull_meV_per_atom": 112, "band_gap_eV": 0.0, "band_gap_with_spin_orbit_eV": 0.0, "magnetic_order": "none"}, "notes_on_the_results": {"notes": ["HSE06 with spin–orbit coupling wasn't run, since so plain a metal would have no gap with it either.", "The remaining notes are on the crystal's structure and ground state.", "Another structure of this formula, one from the Materials Project in space group F-43m, lies 101 meV per atom below the crystal."]}, "run_times": {"this_property": ["HSE06 single point with band energies (4 atoms, 6×6×6 k-mesh, bands at 3 k-points): 21 s on 16 vCPUs (AMD EPYC)."]}}